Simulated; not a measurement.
{"formula": "FeV2Se4", "space_group": "Cm", "property": "surface energy and band edges", "of": {"face": "(2 0 -1)", "terminations": ["Se, with Se at 0.35 Å and V at 0.44 Å beneath it as cut", "Se, with Se at 0.40 Å and Fe at 0.55 Å beneath it as cut"]}, "method": {"name": "r²SCAN on a slab, with HSE06 for the band edges that are marked so", "program": "dft", "known_error": "Magnets with a gap are untested, and on ten faces of other crystals ionisation energies were on average 0.8 eV too low in r²SCAN and 0.4 eV off in HSE06, and up to 1.7 and 1.1 too low."}, "notes": ["The slab was started in the crystal's magnetic order, and no other was tried at the face.", "The band edges given are the crystal's own.", "The surface stress is rough: in our test on one face of a metal, it went from 0.8 to 1.9 N/m with the mesh and the thickness.", "The moments are sizes, for each element's outermost atoms, however deep those lie. Each is within a sphere whose radius is about 0.4 of its atom's shortest bond, so a change in that bond at the face changes the value by that alone.", "The cut breaks 4.1 Fe–Se (2.81 Å) and 4.1 V–Se (2.70 Å) bonds per nm², for the two new faces together.", "The slab's two sides differ, so its energy and stress are their means, and any pair of numbers is in the order of the terminations.", "The slab's atoms weren't shaken in DFT, so any distortion that orders the orbitals at the face may have been missed. In our tests with a U on six faces whose ions have a choice of orbitals, shaking lowered two surface energies, by 12 and 23%.", "The slab is bare and stoichiometric. A learned potential (PET-OMat) chose its cut and starting positions, from which r²SCAN relaxed it, with its middle held. A reconstruction may have been missed.", "The remaining notes are on the crystal's structure and ground state.", "r²SCAN's large moments can open a gap in a chalcogenide or pnictide of Fe, Co or Ni that is really a metal, as FeSe is, though a real gap may also be over twice as wide.", "r²SCAN can choose the wrong magnetic order, or give one to a crystal that really has none."], "caution": "Some of these results are doubtful; see the notes after them.", "structure": {"cell": {"a": 13.192, "b": 3.611, "c": 6.336, "beta": 116.96}, "sites": [["Fe", "2a", 0, 0, 0], ["V", "2a", 0.2584, 0, 0.3253], ["V", "2a", 0.516, 0, 0.6212], ["Se", "2a", 0.1473, 0, 0.8687], ["Se", "2a", 0.3701, 0, 0.7665], ["Se", "2a", 0.6212, 0, 0.3417], ["Se", "2a", 0.8952, 0, 0.3003]], "relaxed_in": "r²SCAN", "starting_structure": "a calculated one from the Materials Project", "slab": {"atoms": 28, "thickness_A": 22.0, "surface_cell": {"a": 3.61, "b": 7.0, "gamma": 75.1}}}, "values": {"mean_surface_energy_J_per_m2": 0.25, "ionisation_energy_eV": [5.25, 5.55], "electron_affinity_eV": [5.05, 5.35], "ionisation_energy_hse06_eV": [5.19, 5.9], "electron_affinity_hse06_eV": [4.67, 5.38], "work_function_eV": [5.15, 5.45], "mean_tensile_surface_stress_averaged_over_directions_N_per_m": 1.4, "outer_atoms_move_out_from_slab_middle_A": [{"Se": 0.03}, {"Se": 0.04}], "moment_within_spheres_of_topmost_atoms_μB": [{"V": 1.7, "Fe": 3.43}, {"V": 1.84, "Fe": 3.43}], "their_moment_within_spheres_in_the_crystal_μB": [{"V": 1.85, "Fe": 3.47}, {"V": 1.84, "Fe": 3.47}]}, "ground_state": {"method": "r²SCAN", "program": "dft", "energy_above_hull_meV_per_atom": 25, "magnetic_order": "ferrimagnetic"}, "notes_on_the_results": {"notes": ["The slab has no gap. That may be because its faces have states of their own or charge passes between them, but also because its d or f electrons have filled other orbitals than in the crystal, so all its values are doubtful.", "HSE06 was run on a mesh that is coarse for a slab with no gap, so its band edges are less sure."]}, "run_times": {"this_property": ["The learned potential PET-OMat, first guess at the structure, which DFT may not use (7 atoms): 7 s on 4 vCPUs (AMD EPYC).", "The learned potential PET-OMat, screening and relaxations of candidate slabs (at most 96 atoms, 15 faces): 2.5 min on 16 vCPUs (Intel Xeon).", "r²SCAN single point, 6 runs (spin-polarised): from 24 s (21 atoms, 18 k-points, cell with vacuum) to 3.7 min (28 atoms, 120 k-points, cell with vacuum) on 16 vCPUs, summing to 12 min.", "r²SCAN single point (7 atoms, 224 k-points, spin-polarised): 78 s on 4 vCPUs (Intel Xeon).", "r²SCAN relaxation in a fixed cell, 3 runs (spin-polarised, cell with vacuum): from 62 s (21 atoms, 28 k-points, 5 steps) to 3.4 min (28 atoms, 60 k-points, 4 steps) on 16 vCPUs (Intel Xeon), summing to 6.0 min.", "HSE06 single point with band energies, 2 runs (7 atoms, 48 k-points, bands at 8 k-points, spin-polarised): 65 to 78 s each on 16 vCPUs (Intel Xeon).", "PBEsol+U single point, 6 runs (7 atoms, 30 k-points, spin-polarised): 9 to 19 s each on 4 vCPUs (AMD EPYC), summing to 88 s.", "PBEsol+U search for the lowest filling of the orbitals (7 atoms, 30 k-points, spin-polarised, light settings): 35 s on 4 vCPUs (AMD EPYC).", "HSE06 single point with band energies, 2 runs (7 atoms, 48 k-points, spin-polarised): 48 s (bands at 14 k-points) and 58 s (bands at 15 k-points) on 16 vCPUs (AMD EPYC).", "r²SCAN single point with band energies, 2 runs (7 atoms, bands at 1 k-point, spin-polarised): 15 s (48 k-points) and 25 s (135 k-points) on 4 vCPUs (Intel Xeon).", "HSE06 single point (21 atoms, 18 k-points, spin-polarised, cell with vacuum): 7.7 min on 16 vCPUs (Intel Xeon).", "Together these used 8.8 vCPU-hours."]}}